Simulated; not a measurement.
{"material": "AlN with Zn on 16.7% of the cation sites and Hf on 16.7% of the cation sites, as a (0001) film at 0% biaxial strain", "wanted": "its permittivity, stiffness and piezoelectric constants", "series": ["AlN with 8 X on cation sites and 8 Hf on cation sites, in a cell of 48 formula units, as a film at 0% strain: the element X changes", "AlN with 8 Zn on cation sites and 8 X on cation sites, in a cell of 48 formula units, as a film at 0% strain: the element X changes", "AlN with n Zn on cation sites and n Hf on cation sites, in a cell of 48 formula units, as a film at 0% strain: the number n changes", "AlN with 8 Zn on cation sites and 8 Hf on cation sites, in a cell of 48 formula units, as a film: the strain changes"], "method": "Plane-wave PAW DFT in our DFT code, at 0 K, in a neutral periodic cell of 48 formula units, Al32Zn8Hf8N48, with a smooth cutoff centred at 570 eV (510 in HSE06). Structures were searched with the learned potential PET-MAD, and relaxed on the forces of r²SCAN+rVV10. The cations are in one fixed quasi-random arrangement. The film is a bulk cell with no surfaces, whose plane is held at this strain from the same composition's stress-free wurtzite phase (positive is tensile). Its height is free. Values in r²SCAN, PBEsol and LDA are each relaxed again in that functional, on its own lattice. Gaps are between the last filled and the first empty level on four k-points that include Γ, after a search for lower electronic states, and HSE06's are on the r²SCAN+rVV10 structures. Optical permittivities and Born charges are by perturbation theory, on k-points that our DFT code refines. The ions' harmonic response, the stiffness and the Berry phases are by finite differences on the k-point (¼, ¼, ¼).", "definitions": "Permittivities are relative and at fixed strain, stiffnesses are at fixed field, and piezoelectric constants are the proper ones. All are those of one domain, with no part from moving walls, hopping defects or a change of phase. Axis 3 is c, from a cation to the anion that it bonds along c, and the tensors are averaged about it. d33f = e33/C33 and e31f = e31 − e33·C13/C33 are a clamped film's, kt² = e33²/(e33² + ε₀·ε33·C33), and the sound speed is the longitudinal one at open circuit. Stiffnesses are the slopes of the stress in the strained state, and C13 is that of σ3. The effective polar frequency is that at which one vibration with all the Born charges' strength would give the ions' part of the permittivity. The shifts are means along axis 3, for a field or a strain along it, and linearity is tested only there. Coordinations are Hoppe's effective ones.", "known_errors": ["Mean errors of r²SCAN+rVV10 against measurements at room temperature, with marks that were set beforehand: undoped wurtzites' stiffness, 5% on 15 values (mark 10%); undoped wurtzites' piezoelectric constants, 17% on 6 values (mark 20%); undoped wurtzites' static permittivity, 8% on 5 values (mark 15%); AlScN's stiffness, 5% on 14 values (mark 10%) and 8% on 6 changes with doping (mark 50%); AlScN's piezoelectric constants e, 10% on 11 values (mark 20%) and 22% on 2 changes with doping (mark 50%); AlScN's piezoelectric constants d, 13% on 7 values (mark 30%); d33 in wurtzite alloys other than AlScN, 57% on 4 values (mark 30%), which misses; their gain in d33, 37% on 6 changes with doping (mark 50%); AlN alloys' coupling, 36% on 7 values (mark 30%) and 65% on 2 changes with doping (mark 50%), which misses; AlN alloys' sound speed, 6% on 5 values (mark 7%) and 20% on 3 changes with doping (mark 50%); AlN alloys' static permittivity, 19% on 8 values (mark 20%); wurtzites' optical permittivity, 12% on 11 values (mark 10%) and 37% on 5 changes with doping (mark 50%), which misses.", "For AlN and its alloys alone, the sizes were off by these amounts: static permittivity −35 to +15% (9 values); constants e −13 to +24% (14 values); constants d −22 to +28% (9 values); coupling −4 to +94% (7 values); stiffness −16 to +14% (19 values); optical permittivity −6 to −3% (3 values).", "Most alloys' measured values are films' or resonators', and laboratories differ by up to about half, so that error may not all be the method's. Strained films, GaN's piezoelectric constants and hosts other than AlN, GaN and ZnO weren't checked against measurements.", "Against denser k-meshes, in three alloys, the semilocal permittivities, stiffnesses and e33 moved by 0.2% at most, and the shears' e by under 2%.", "In 8 polar cells VASP, along our DFT code's patterns of shifts, differed on average by 12.6% in the ions' part of ε33, 1.2% in e33 and 0.3% in C33.", "In 12 nitride alloys, the standard deviation between two or three quasi-random arrangements was 0 to 8% in e33, 1 to 12% in d33f and 0 to 5% in ε33."], "phases": {"wurtzite": {"static_permittivity_33": {"r²SCAN+rVV10": 12.91, "r²SCAN": 12.98, "PBEsol": 13.92, "LDA": 13.6}, "static_permittivity_11": {"r²SCAN+rVV10": 9.48, "r²SCAN": 9.51, "PBEsol": 10.09, "LDA": 9.87}, "optical_permittivity_33": {"r²SCAN+rVV10": 5.28, "r²SCAN": 5.26, "PBEsol": 5.82, "LDA": 5.74}, "optical_permittivity_11": {"r²SCAN+rVV10": 5.06, "r²SCAN": 5.03, "PBEsol": 5.54, "LDA": 5.47}, "e33_C_per_m2": {"r²SCAN+rVV10": 2.11, "r²SCAN": 2.03, "PBEsol": 2.22, "LDA": 2.32}, "e31_C_per_m2": {"r²SCAN+rVV10": -0.66, "r²SCAN": -0.63, "PBEsol": -0.68, "LDA": -0.72}, "e15_C_per_m2": {"r²SCAN+rVV10": -0.3, "r²SCAN": -0.28, "PBEsol": -0.32, "LDA": -0.34}, "d33f_pm_per_V": {"r²SCAN+rVV10": 7.95, "r²SCAN": 7.65, "PBEsol": 9.12, "LDA": 9.08}, "e31f_C_per_m2": {"r²SCAN+rVV10": -1.64, "r²SCAN": -1.55, "PBEsol": -1.79, "LDA": -1.91}, "thickness_coupling_kt2_percent": {"r²SCAN+rVV10": 12.8, "r²SCAN": 11.9, "PBEsol": 14.1, "LDA": 14.9}, "C33_GPa": {"r²SCAN+rVV10": 266, "r²SCAN": 265, "PBEsol": 243, "LDA": 256}, "C11_GPa": {"r²SCAN+rVV10": 321, "r²SCAN": 320, "PBEsol": 301, "LDA": 317}, "C12_GPa": {"r²SCAN+rVV10": 144, "r²SCAN": 140, "PBEsol": 139, "LDA": 148}, "C13_GPa": {"r²SCAN+rVV10": 124, "r²SCAN": 121, "PBEsol": 122, "LDA": 131}, "C44_GPa": {"r²SCAN+rVV10": 95, "r²SCAN": 96, "PBEsol": 87, "LDA": 91}, "sound_speed_along_c_km_per_s": {"r²SCAN+rVV10": 7.56, "r²SCAN": 7.53, "PBEsol": 7.3, "LDA": 7.42}, "gap_eV": {"r²SCAN+rVV10": 2.39, "r²SCAN": 2.43, "PBEsol": 2.02, "LDA": 1.98, "HSE06": 3.2}, "lattice_constants_A": {"r²SCAN+rVV10": [3.214, 5.054], "r²SCAN": [3.218, 5.067], "PBEsol": [3.219, 5.054], "LDA": [3.193, 5.008]}, "what_explains_them_in_r²SCAN+rVV10": {"c_over_a": 1.573, "mean_u": 0.3868, "least_and_most_buckling_of_a_column_A": [0.35, 0.67], "volume_per_cation_site_A3": 22.6, "density_g_per_cm3": 5.337, "by_element": {"Al": {"coordination": 3.9, "bond_A": 1.898, "bader_charge_e": 2.5, "born_charge_11_33_e": [2.63, 2.76], "shift_against_N_pm_per_MV_per_cm": 0.25, "shift_against_N_pm_per_percent_of_strain": 0.95}, "Zn": {"coordination": 3.9, "bond_A": 2.036, "bader_charge_e": 1.09, "born_charge_11_33_e": [1.83, 1.96], "shift_against_N_pm_per_MV_per_cm": 0.35, "shift_against_N_pm_per_percent_of_strain": 1.03}, "Hf": {"coordination": 4.0, "bond_A": 2.043, "bader_charge_e": 2.33, "born_charge_11_33_e": [3.62, 4.1], "shift_against_N_pm_per_MV_per_cm": 0.51, "shift_against_N_pm_per_percent_of_strain": 2.56}, "N": {"coordination": 3.8, "bond_A": 1.935, "bader_charge_e": -2.23, "born_charge_11_33_e": [-2.66, -2.85]}}, "mean_stress_in_the_plane_GPa": 0.0, "effective_polar_frequency_11_33_per_cm": [592, 480], "ions'_part_of_the_permittivity_33": {"linear": 7.63, "between fields of ±1 MV/cm": 7.63}, "with_the_ions_clamped": {"e33_C_per_m2": -0.59, "C33_GPa": 417}, "ions'_part_of_e33_C_per_m2": {"linear": 2.7, "between strains of ±0.5%": 2.71}}}}, "changes": {"from": "AlN with Zn on 16.7% of the cation sites and Hf on 16.7% of the cation sites, stress-free", "the wurtzite phase's static permittivity along c": {"r²SCAN+rVV10": -0.01, "r²SCAN": 0.0, "PBEsol": 0.0, "LDA": 0.0, "methods_agree_on_the_sign": "too close to tell"}, "the wurtzite phase's e33, in C/m²": {"r²SCAN+rVV10": 0.0, "r²SCAN": 0.0, "PBEsol": 0.0, "LDA": 0.0, "methods_agree_on_the_sign": "too close to tell"}, "the wurtzite phase's d33 with its plane clamped, in pm/V": {"r²SCAN+rVV10": 0.0, "r²SCAN": 0.01, "PBEsol": 0.01, "LDA": 0.01, "methods_agree_on_the_sign": "too close to tell"}, "the wurtzite phase's thickness coupling kt², in %": {"r²SCAN+rVV10": 0.0, "r²SCAN": 0.0, "PBEsol": 0.0, "LDA": 0.0, "methods_agree_on_the_sign": "too close to tell"}, "the wurtzite phase's C33, in GPa": {"r²SCAN+rVV10": 0, "r²SCAN": 0, "PBEsol": 0, "LDA": 0, "methods_agree_on_the_sign": "too close to tell"}}, "r²SCAN+rVV10_structure_of_the_wurtzite_phase": {"cell_A": [[9.641, 0.0, 0.0], [0.0, 11.132, 0.0], [0.0, 0.0, 10.108]], "fractional_positions": {"Al": "0.9929 0.0090 0.9994; 0.1650 0.2420 0.0013; 0.0021 0.1618 0.2505; 0.9938 0.0062 0.5021; 0.1620 0.2467 0.5038; 0.9986 0.1690 0.7499; 0.1680 0.4092 0.7486; 0.9990 0.6751 0.2586; 0.1625 0.9295 0.2503; 0.9965 0.4974 0.5150; 0.9872 0.6680 0.7479; 0.1637 0.9346 0.7527; 0.3296 0.1652 0.2545; 0.5035 0.4032 0.2508; 0.5047 0.2435 0.5053; 0.3370 0.4922 0.0028; 0.5058 0.7545 0.9911; 0.5017 0.9280 0.2561; 0.5108 0.7573 0.5070; 0.4993 0.9169 0.7487; 0.8314 0.2397 0.9944; 0.6671 0.1579 0.2548; 0.6685 0.9982 0.5006; 0.8329 0.2441 0.5061; 0.6695 0.1603 0.7440; 0.8265 0.4112 0.7479; 0.6601 0.4995 0.9910; 0.8351 0.9251 0.2549; 0.6711 0.4993 0.5109; 0.8313 0.7557 0.5047; 0.6686 0.6685 0.7534; 0.8332 0.9210 0.7508", "Zn": "0.1662 0.4053 0.2540; 0.3399 0.9989 0.0037; 0.3396 0.0078 0.5000; 0.3316 0.1607 0.7436; 0.5032 0.4125 0.7466; 0.3425 0.6666 0.7559; 0.6673 0.9921 0.0002; 0.8244 0.7629 0.9994", "Hf": "0.9992 0.4952 0.9885; 0.1589 0.7623 0.9780; 0.1703 0.7606 0.5140; 0.5005 0.2434 0.9888; 0.3329 0.6697 0.2261; 0.3361 0.4930 0.4961; 0.8371 0.4093 0.2521; 0.6713 0.6703 0.2429", "N": "0.9971 0.0031 0.1902; 0.1626 0.2380 0.1885; 0.9958 0.1683 0.4392; 0.1510 0.4143 0.4530; 0.9969 0.0064 0.6884; 0.1529 0.2528 0.6880; 0.9980 0.1725 0.9396; 0.1789 0.4088 0.9399; 0.9981 0.5154 0.1915; 0.1519 0.7617 0.1918; 0.9962 0.6630 0.4503; 0.1490 0.9231 0.4362; 0.9966 0.4988 0.7057; 0.1530 0.7589 0.7179; 0.9890 0.6647 0.9322; 0.1543 0.9361 0.9379; 0.3329 0.0003 0.2095; 0.5038 0.2421 0.1975; 0.3325 0.1859 0.4396; 0.5201 0.4098 0.4387; 0.3322 0.9849 0.6928; 0.5120 0.2423 0.6888; 0.3219 0.1684 0.9449; 0.4985 0.4229 0.9492; 0.3450 0.4887 0.1966; 0.5051 0.7667 0.1838; 0.3458 0.6743 0.4359; 0.5142 0.9112 0.4396; 0.3219 0.4977 0.6919; 0.5115 0.7511 0.6905; 0.3388 0.6609 0.9771; 0.4992 0.9069 0.9321; 0.6689 0.9991 0.2043; 0.8331 0.2370 0.1867; 0.6709 0.1648 0.4426; 0.8346 0.4152 0.4542; 0.6684 0.9976 0.6876; 0.8333 0.2491 0.6915; 0.6782 0.1639 0.9296; 0.8189 0.4071 0.9425; 0.6615 0.4909 0.1852; 0.8445 0.7605 0.2061; 0.6704 0.6641 0.4464; 0.8355 0.9177 0.4448; 0.6786 0.5074 0.6935; 0.8310 0.7533 0.6910; 0.6600 0.6609 0.9451; 0.8456 0.9244 0.9332"}}, "run_times": ["one phase's search with PET-MAD, and its r²SCAN+rVV10 relaxations in our DFT code (96 atoms): 194 s on 4 vCPUs (AMD EPYC).", "one phase's search with PET-MAD, and its r²SCAN+rVV10 relaxations in our DFT code (96 atoms): 160 s on 8 vCPUs (AMD EPYC).", "one phase's r²SCAN+rVV10 relaxations in our DFT code as a clamped film, with starts and steps from PET-MAD (96 atoms): 392 s on 8 vCPUs (Intel Xeon).", "r²SCAN+rVV10 relaxations and responses to fields and strains, for 1 phase, in our DFT code (96 atoms): 3,592 s on 16 vCPUs (Intel Xeon).", "the phases relaxed again in r²SCAN, in our DFT code, with steps from PET-MAD (96 atoms): 90 s on 8 vCPUs (Intel Xeon).", "r²SCAN relaxations and responses to fields and strains, for 1 phase, in our DFT code (96 atoms): 880 s on 16 vCPUs (Intel Xeon).", "the phases relaxed again in PBEsol, in our DFT code, with steps from PET-MAD (96 atoms): 69 s on 8 vCPUs (Intel Xeon).", "PBEsol relaxations and responses to fields and strains, for 1 phase, in our DFT code (96 atoms): 650 s on 16 vCPUs (Intel Xeon).", "the phases relaxed again in LDA, in our DFT code, with steps from PET-MAD (96 atoms): 223 s on 8 vCPUs (Intel Xeon).", "LDA relaxations and responses to fields and strains, for 1 phase, in our DFT code (96 atoms): 421 s on 16 vCPUs (AMD EPYC).", "HSE06 single points in our DFT code, with a search for lower electronic states (96 atoms): 12 s on one H100."]}